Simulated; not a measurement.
{"formula": "ScHfZr2P4", "space_group": "P2/m", "property": "optical response and colour of a metal", "method": {"name": "r²SCAN", "program": "dft", "known_error": "In our tests on 21 metals, its reflectance near 633 nm missed the measured one by 4 percentage points in the median, but by 19 to 28 in copper, TiN and AuAl₂, and in an earlier test by 38 in VN."}, "notes": ["The spectrum is that of independent particles, without local fields or spin–orbit coupling. The free electrons' damping isn't calculated, but taken as 0.1 eV. The transitions between bands are smeared by 0.1 eV, and their lifetimes, which would smooth peaks and dips, are left out.", "A reflectance is a flat surface's at normal incidence, and the colour is that of its mirror reflection in daylight. They and ε are means over polarisations. The film is free-standing and has that mean ε, and the sunlight is AM1.5G. The sphere is far smaller than the wavelength, and a value for a range is a mean over photon energy. The dip is the lowest clear local minimum from 390 to 750 nm, and its place is only rough.", "The lowest plasmon is taken as the first energy at which ε₁ rises through zero with an ε₂ under 2, or under 5 if that zero is sharp. The strongest peak of energy loss can lie far higher. Over 8 eV ε₁ often grazes zero, so the plasmon can be many eV wide, and another zero could have counted. Its energy hasn't been tested against measurement."], "values": {"unscreened_plasma_energy_of_free_electrons_eV": 5.38, "least_unscreened_plasma_energy_over_polarisations_eV": 5.17, "polarisation_of_plasmon_and_onset": "none, as they are those of the mean ε", "lowest_plasmon_eV": 18.83, "interband_onset_eV": null, "reflectance_percent": {"450 nm": 37, "550 nm": 35, "633 nm": 35, "650 nm": 36}, "permittivity_at_633_nm": {"ε1": 1.7, "ε2": 8.1}, "dip_in_reflectance": {"wavelength_nm": 600, "reflectance_percent": 34}, "interband_ε2": {"0.5 eV": 39, "0.75 eV": 14, "1 eV": 10, "1.25 eV": 7.8, "1.5 eV": 6.9, "2 eV": 7.8, "3 eV": 10, "5 eV": 9.7}, "colour_CIELAB": {"L*": 66, "a*": 1, "b*": -3, "C*": 3}, "sunlight_absorbed_by_an_opaque_piece_percent": 45, "daylight_through_a_10_nm_film_percent": 44, "width_of_hyperbolic_range_eV": 0.0, "absorption_of_a_small_sphere_in_water_um2_per_um3": {"400 to 700 nm": 18, "700 to 1350 nm": 12}, "mean_interband_ε2_from_800_to_2500_nm": 12}, "structure": {"cell": {"a": 6.459, "b": 3.727, "c": 6.467, "beta": 109.37}, "sites": [["Sc", "1a", 0, 0, 0], ["Hf", "1e", 0.5, 0.5, 0], ["Zr", "1f", 0, 0.5, 0.5], ["Zr", "1g", 0.5, 0, 0.5], ["P", "2m", 0.2522, 0, 0.7539], ["P", "2n", 0.25, 0.5, 0.2469]], "relaxed_in": "r²SCAN", "starting_structure": "a calculated one from the Alexandria database"}, "ground_state": {"method": "r²SCAN", "program": "dft", "energy_above_hull_meV_per_atom": 29, "magnetic_order": "none"}, "notes_on_the_results": {"notes": ["The free electrons' plasma energy is 5.38 eV (5.6 along b, 5.4 at 5° from a and 5.2 nearly perpendicular to the ab plane). The mean ε₁ first rises through zero at 1.80 eV, but with an ε₂ of 8.0 that is too damped to count as a plasmon. The lowest zero that is sharp, or has little loss, is the plasmon at 18.83 eV.", "Up to 8 eV, the mean ε₂ of the transitions between bands has a local peak of 11 at 3.8 eV. It is already over 1 at 0.3 eV, the lowest energy that is looked at, so no onset is given. A clear window, in which it stays under 1 just above the plasmon, is looked for only where the plasmon lies under 5 eV.", "Between 0.5 and 5 eV, a small sphere of it in water absorbs with its most prominent peak at 1.64 eV, where its cross-section for each volume is 22 μm² per μm³ and ε is −2.6 + 7.6i for the polarisation that absorbs most. By 5 eV that cross-section has risen further, to 44. The sphere's plasmon needs ε₁ near −3.5 and a small ε₂."]}, "run_times": {"this_property": ["r²SCAN single point with independent-particle optics (8 atoms, 384 k-points, 192-point k-mesh for the optics, 107 bands, k·p interpolation between the k-points): 80 s on 4 vCPUs (AMD EPYC)."]}}